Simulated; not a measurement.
{"formula": "Sr2YTcO6", "space_group": "P2_1/c", "property": "Bader charges", "method": {"name": "r²SCAN, with Bader's analysis of the density", "program": "our DFT code", "known_error": "In our tests on over 100 crystals, our DFT code's and VASP's mean charges of an element differed by 0.01 e in the median, and by about 0.3 e at most, in perchlorates, where our DFT code's match a calculation with all the electrons."}, "notes": ["A Bader charge is not an oxidation state: in a salt it's usually smaller, and in an alloy it also counts how the atoms share the space.", "Our own script averages the atoms' charges, and gives any maximum of the density on a bond between two like atoms of a non-metal or metalloid to those atoms.", "The remaining notes are on the crystal's structure and ground state.", "r²SCAN can choose the wrong magnetic order, or give one to a crystal that really has none."], "caution": "The crystal's structure or ground state is in some doubt; see the notes after the results.", "structure": {"cell": {"a": 5.8, "b": 5.836, "c": 9.978, "beta": 125.41}, "sites": [["Sr", "4e", 0.26, 0.0331, 0.7498], ["Y", "2a", 0, 0, 0], ["Tc", "2d", 0.5, 0, 0.5], ["O", "4e", 0.1932, 0.0168, 0.2683], ["O", "4e", 0.2721, 0.7057, 0.0416], ["O", "4e", 0.3427, 0.2347, 0.041]], "relaxed_in": "r²SCAN", "starting_structure": "a calculated one from the Alexandria database"}, "values": {"mean_charges_e": {"Sr": 1.62, "Y": 2.18, "Tc": 2.36, "O": -1.3}, "mean_basin_volumes_Å3": {"Sr": 16.5, "Y": 11.9, "Tc": 9.6, "O": 13.9}}, "ground_state": {"method": "r²SCAN", "program": "our DFT code", "energy_above_hull_meV_per_atom": 0, "magnetic_order": "ferromagnetic", "kind_of_order_is_decided_in_this_method": false}, "notes_on_the_results": {"notes": ["The remaining notes are on the crystal's structure and ground state.", "The magnetic order is undecided, since the lowest states are too close to rank with confidence.", "Without a U, the gap in r²SCAN of a compound with moments on an open d shell can be several times too narrow."]}, "run_times": {"this_property": ["Our DFT code, r²SCAN single point with Bader charges (20 atoms, 360 k-points, spin-polarised): 45 s on 16 vCPUs (AMD EPYC)."]}}